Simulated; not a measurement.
{"defect": "N in place of Si", "passivant": "H", "place": "2.7 Å into the Si₀.₇₅Ge₀.₂₅ from interface 1, the upper (001) face of Si₀.₇₅Ge₀.₂₅ under SiO₂", "stack": "HfO₂/SiO₂ on Si₀.₇₅Ge₀.₂₅(001)", "series": ["H beside an impurity on one Si site of Si₀.₇₅Ge₀.₂₅ (at Si77) in a stack of HfO₂/SiO₂ on Si₀.₇₅Ge₀.₂₅(001), by the impurity"], "model": "The clean cell has 289 atoms and is 10.9 × 10.9 Å in the plane. It repeats 16 Å of Si₀.₇₅Ge₀.₂₅, 6 Å of amorphous SiO₂, 10 Å of amorphous HfO₂ and 6 Å of amorphous SiO₂, with no vacuum. The cell is a periodic stack of 16 Å of Si₀.₇₅Ge₀.₂₅(001), at Si's r²SCAN lattice in the plane, and 10 Å of amorphous HfO₂, of about 9.5 g/cm³, with 6 Å of amorphous SiO₂ between them on each side. The alloy is ordered, and its outermost plane on each face is all Si. The channel's two faces have 24 Si–O and 4 Si–H bonds, and 2 Si–Si between their own atoms. The film has just enough oxygen to close every shell. The learned potentials NEP89 and PET-MAD melted the film and cooled it over about 160 ps, with restraints that kept the faces' chosen bonds, the layers and a small dipole, and kept it from crystallising. It was chosen from several such quenches for a clean gap and a weak field in the channel, in r²SCAN, as HfO₂/SiO₂ on Si(001), whose elements were then changed. r²SCAN made and undid 12 defects in it, to let it settle, and relaxed its atoms and its period. A real interface has many local structures, and this is only one model.", "method": "Plane-wave PAW DFT in our DFT code, with waves that fade out about a cutoff of 510 eV and end at 561, the one k-point (¼, ¼, ¼) and 0.01 eV of Gaussian smearing. The meta-GGA r²SCAN and the screened hybrid HSE06 each relaxed all the atoms, at a fixed lattice. The learned potential PET-MAD, which knows no charge, relaxed 92 starts of the bare defect and 78 with the passivant, and proposed their forms. Rough neutral single points, and then the relaxed states' orbitals, suggested which charges could be stable with the Fermi level between about -0.2 and 1.2 eV on HSE06's scale below. No charge past ±4 was tried, nor past ±2 in a cell that differs from the clean one only by an O atom or an added H. r²SCAN relaxed the likeliest forms, and any that were built by rule, with the charge +1, 0, −1, −2 or −3 when bare and +2, +1, 0, −1 or −2 with the passivant. In each charge that the bare defect or the passivated one held, it also relaxed any new form among the lowest two that another learned potential found from those forms and 32 or more distortions. For the bare and the passivated defect that search had two rounds, whose starts and forms are counted together, repeats included. The second had more and other distortions, and handed up to twice as many forms to r²SCAN. HSE06 relaxed the lowest of them, and further starts. Each charge's lowest state was then solved again with a free spin and a search for lower electronic states. A charge counts only if it stays at the defect, and its periodic images are removed by this study's own solution of Komsa and Pasquarello's model for layered dielectrics. The single points are only of the charges that HSE06 holds. So small a cell can't show a shallow level. A layer's band edges are calculated apart, in the same functional on a k-mesh, and lined up by the potential at its inner atoms. They are the bulk material's, and lack a thin layer's confinement, though a monolayer's are those of the lone sheet. A crystal's have r²SCAN's shift from spin–orbit coupling, which nothing else has, and a glass's lie in the tails of its bands. No energy has vibrations or temperature.", "known_errors": "Against 10 measured activation energies of H₂'s reaction with dangling bonds and of the H's loss, with zero-point terms, HSE06 was 0.35 eV off on average (16% of their size). That missed our marks, but beat predicting no change between like cases. The others' mean misses were: HISS 0.36 eV (17%), r²SCAN 0.39 eV (18%). At the Si and Ge of a channel, its barriers counted from H₂ in the gas were on average 0.33 eV too low (21%), and its energies to free an H atom 0.48 eV too high (18%). Some of the measured barriers count from H₂ dissolved in the oxide, which could move that first error by 0.1 eV (6%) either way. Those are all in Si, SiGe, SiC or SiO₂, and no other material's, passivant's or step's energy was checked. r²SCAN's anharmonic X–H stretches were on average 2.6% from 12 measured ones, some of them on free surfaces. That failed our check, as it did no better between like cases than predicting no change. Against 10 measured levels of dangling bonds at Si and SiC under SiO₂, HSE06 was 0.58 eV off on average (28% of the gap). That failed our check, as it did no better between like cases than predicting no change. On Si its +1/0 levels were on average 0.31 eV too low (28%), and its 0/−1 levels 0.13 eV too high (12%). On SiC those of a C adatom over a second-layer C, which may not be the measured centre, were 2.01 eV too high (62%). Against 46 measured levels of main-group defects in bulk crystals, placed in the middle of such stacks' channels, HSE06 gave a value for 43, and was 0.13 eV off on average (7% of the gap). That missed our marks, but beat predicting no change between like cases. Against 24 measured levels of transition metals placed likewise, HSE06 was 0.18 eV off on average (13% of the gap). That passed our check. Against 9 measured levels in insulators, which are less surely assigned, HSE06 gave a value for 7, and was 0.54 eV off on average (8% of the insulator's calculated gap), mostly too low. That missed our marks, but beat predicting no change between like cases. Against 36 measured valence offsets at insulators, HSE06 was 0.73 eV off on average (36% of their size), mostly too low. That missed our marks, but beat predicting no change between like cases. HSE06's isotropic hyperfine couplings were a median of 22% from 9 measured ones. That missed our marks, but beat predicting no change between like cases. This stack's HSE06 barrier for holes from amorphous HfO₂ into amorphous SiO₂, as a mean over its interfaces, is 0.54 eV (53%) under the median of 2 laboratories' measurements. A 4×4 k-mesh moved r²SCAN's formation energies of seven defects by up to 0.03 eV (about 1%) in a stack on Si that is 12 Å wide, and a Si vacancy's by 0.18 eV (about 5%) in one of 11 Å. The search for forms had one round unless the method says two, and it can miss a lower one, above all in a glass. After one round, a harder search put some charge over 0.1 eV lower in r²SCAN in 18 of 70 random defects, by 0.55 eV on average (19% of those formation energies) and up to 1.3. After two, a third round did so in 8 of 50 others, by 0.47 eV on average (23% of those formation energies) and up to 1.0. A state with fewer than two unpaired electrons had our DFT code's light search for lower electronic states, and its standard one lowered none of 180 such states. In 139 defects, VASP's r²SCAN levels on the same structures differed by 0.02 eV on average (0.8% of the first layer's HSE06 gap). In 73 cases drawn at random, a wider search from another seed found a passivated form over 0.1 eV lower in r²SCAN for 21, by up to 3.44 eV (74% of its binding energy). In 69 cases, VASP's r²SCAN binding energy on the same structures differed by 0.03 eV on average (0.5%).", "notes": ["The lone interstitial: In HSE06's charge +1 it brings the new bonds Si39–H290 and Si47–H290. In HSE06's charge −1 it brings the new bond Si52–H290.", "Bare: At a level outside the gap of Si₀.₇₅Ge₀.₂₅, one of the two charges would in time give its carrier to those bands. It stays at the defect here, since this thin cell's gap is wider or its own atoms hold it.", "With the passivant: None of the other charges that were tried gave HSE06 a deep level in that range. This cell can't show a shallow level."], "conventions": "Edges, levels and orbitals count from each functional's own valence edge of Si₀.₇₅Ge₀.₂₅, where that layer comes nearest to the bare defect, though a lone interstitial inside that layer counts from the edge at its own place. A built-in field makes that edge vary with depth, which moves any energy that changes the charge. A binding energy is what it takes to remove the passivant, and a reaction energy is negative where passivation gives energy off. An energy at an edge or at mid-gap has the Fermi level there in Si₀.₇₅Ge₀.₂₅, and each defect in its lowest held charge. Atoms keep their numbers in the clean stack, added ones follow those, and z runs across the layers. Each near atom is at its periodic image nearest the defect, so a bond may cross the cell's edge. An IAO charge is an atom's charge in our DFT code's intrinsic atomic orbitals.", "band_edges_eV": {"HSE06": {"Si₀.₇₅Ge₀.₂₅": {"valence": 0.0, "conduction": 0.91}, "amorphous SiO₂": {"valence": -4.23, "conduction": 3.25}, "amorphous HfO₂": {"valence": -3.46, "conduction": 2.09}}, "HISS": {"Si₀.₇₅Ge₀.₂₅": {"valence": 0.0, "conduction": 1.17}, "amorphous SiO₂": {"valence": -4.74, "conduction": 3.8}, "amorphous HfO₂": {"valence": -3.92, "conduction": 2.44}}, "TASK": {"Si₀.₇₅Ge₀.₂₅": {"valence": 0.0, "conduction": 0.84}, "amorphous SiO₂": {"valence": -4.0, "conduction": 4.5}, "amorphous HfO₂": {"valence": -3.19, "conduction": 2.12}}, "r²SCAN": {"Si₀.₇₅Ge₀.₂₅": {"valence": 0.0, "conduction": 0.57}, "amorphous SiO₂": {"valence": -3.61, "conduction": 2.75}, "amorphous HfO₂": {"valence": -2.93, "conduction": 1.52}}, "G₀W₀ from HSE06, in the bulk crystal, on HSE06's scale, with no like correction to the defect's levels": {"known_error": "G₀W₀'s edges aren't shown to be better than the hybrids'. It has no vertex terms or vibrations, its gap of Si is 1.41 eV, or 26% over the 1.12 measured at room temperature, and a start from r²SCAN made seven crystals' gaps 6 to 15% narrower.", "Si₀.₇₅Ge₀.₂₅": {"valence": -0.55, "conduction": 0.63}}}, "binding_energy_eV": {"against a free H atom": {"with both in charge 0": {"HSE06": 3.1, "HISS": 3.16, "r²SCAN": 3.11}, "at the valence edge": {"HSE06": 3.1, "HISS": 3.16, "r²SCAN": 3.11}, "at mid-gap": {"HSE06": 3.1, "HISS": 3.16, "r²SCAN": 3.11}, "at the conduction edge": {"HSE06": 2.73, "HISS": 2.84, "r²SCAN": 2.88}}, "against interstitial H, as found at one place 6.6 Å into the Si₀.₇₅Ge₀.₂₅": {"at the valence edge, where HSE06 gives that the charge +1": {"HSE06": 1.91, "r²SCAN": 2.02}, "at mid-gap, where HSE06 gives that the charge +1": {"HSE06": 2.37, "r²SCAN": 2.3}, "at the conduction edge, where HSE06 gives that the charge −1": {"HSE06": 1.62, "r²SCAN": 1.8}}}, "reaction_energy_at_mid-gap_eV": {"exchanging atoms with H₂ molecules": {"HSE06": -0.84, "HISS": -0.9, "r²SCAN": -0.78}}, "effect on the gap of Si₀.₇₅Ge₀.₂₅": {"bare, it has a deep level in the gap; with the passivant, it is neutral across the gap": ["HSE06", "HISS", "r²SCAN"]}, "lowest_held_charges_as_the_Fermi_level_rises_through_that_gap": {"bare": {"HSE06": ["0", "−1"], "HISS": ["0", "−1"], "TASK": ["0", "−1"], "r²SCAN": ["0", "−1"]}, "passivated": {"HSE06": ["0"], "HISS": ["0"], "r²SCAN": ["0"]}}, "charge_transition_levels_eV": {"bare": {"+1/0": {"HSE06": -0.3, "HISS": -0.28, "TASK": -0.6, "r²SCAN": -0.55}, "0/−1": {"HSE06": 0.54, "HISS": 0.85, "TASK": 0.45, "r²SCAN": 0.33}}, "passivated": "No deep level was found."}, "agreement_of_the_functionals": {"spread_of_the_binding_energy_at_mid-gap": "0.06 eV, or 2% of HSE06's binding energy", "all_give_the_reaction_with_the_elements_one_sign": true, "all_give_one_effect_on_the_gap": true}, "bare_at_mid-gap_in_HSE06": [{"charge": "0", "net_spin_moment_mu_B": 1, "atoms": [{"atom": "N290", "bonds_angstrom": {"Si82": 1.819, "Si69": 1.832, "Si85": 1.844}, "bond_angles_degrees": [117.3, 119.8, 120.0], "iao_charge": -0.96}, {"atom": "Si66", "bonds_angstrom": {"Si63": 2.317, "Si76": 2.334, "Si58": 2.349}, "bond_angles_degrees": [110.4, 112.4, 114.7], "iao_charge": -0.03, "iao_charge_in_the_clean_stack": 0.01}], "new_bonds_angstrom": {"Si69–N290": 1.83, "Si82–N290": 1.82, "Si85–N290": 1.84}, "largest_move_of_a_host_atom_angstrom": {"within 5 Å": 0.43, "beyond": 0.21}, "hirshfeld_spins": {"Si66": 0.5}, "hyperfine_couplings_MHz": [{"atom": "Si66", "isotope": "Si-29", "isotropic": -239.1, "principal_values": [-370.4, -173.7, -173.4]}, {"atom": "Si67", "isotope": "Si-29", "isotropic": -36.3, "principal_values": [-45.7, -32.3, -30.9]}, {"atom": "N290", "isotope": "N-14", "isotropic": 19.9, "principal_values": [18.5, 18.6, 22.5]}, {"atom": "Si63", "isotope": "Si-29", "isotropic": 6.9, "principal_values": [3.3, 7.7, 9.8]}], "localised_orbitals": [{"eV": 0.9, "spin": "down", "filling": 0.0, "share_on_the_near_atoms": 0.53, "largest_shares": {"Si66": 0.34}}], "included_correction_for_periodic_images_eV": 0.0}], "passivated_in_HSE06": [{"charge": "0", "net_spin_moment_mu_B": 0, "atoms": [{"atom": "N290", "bonds_angstrom": {"Si82": 1.815, "Si69": 1.831, "Si85": 1.84}, "bond_angles_degrees": [117.9, 120.7, 120.7], "iao_charge": -0.96}, {"atom": "H291", "bonds_angstrom": {"Si66": 1.478}, "iao_charge": -0.08}], "new_bonds_angstrom": {"Si66–H291": 1.48, "Si69–N290": 1.83, "Si82–N290": 1.81, "Si85–N290": 1.84}, "largest_move_of_a_host_atom_angstrom": {"within 5 Å": 0.45, "beyond": 0.23}, "included_correction_for_periodic_images_eV": 0.0, "near_atoms_angstrom": {"H291": [-0.55, 0.6, -0.66], "N290": [0.55, -0.6, 0.66], "Si69": [1.36, -1.42, -0.76], "Si85": [1.33, 0.85, 1.47], "Si82": [-0.89, -1.42, 1.41], "Si66": [-1.43, 1.49, -1.46], "Ge74": [-2.47, -2.63, -0.07], "Ge62": [2.64, -0.13, -2.48], "Ge80": [2.66, 2.49, 0.07], "Si61": [0.12, -2.67, -2.5], "Si90": [-2.68, -0.29, 2.53], "Si76": [-2.65, 2.77, 0.07], "Si95": [0.24, 2.69, 2.75], "Si58": [-2.72, 0.02, -2.77], "Si63": [0.01, 2.76, -2.75], "Si78": [2.83, -2.92, 0.32], "Si94": [3.18, 0.03, 2.72], "Si93": [-0.45, -3.32, 2.8], "Si50": [-1.29, -1.41, -3.96]}}], "hydrogen's_vibrations_in_r²SCAN": {"charge": "0", "stretches_with_only_that_bond's_atoms_moving_per_cm": [{"bond": "Si66–H291", "length_angstrom": 1.478, "with_H": {"harmonic": 2240, "anharmonic_fundamental": 2157}, "with_D": {"harmonic": 1612, "anharmonic_fundamental": 1569}}], "harmonic_modes_of_its_H_with_all_other_atoms_held_per_cm": [578, 590, 2208], "their_zero_point_energy_eV": {"H": 0.209, "D": 0.148}}, "higher_forms_with_the_passivant": {"charge 0": {"r²SCAN": [{"eV_higher": 0.43, "net_spin_moment_mu_B": 0, "new_bonds_angstrom": {"Si66–N290": 1.84, "Si69–H291": 1.47, "Si82–N290": 1.84, "Si85–N290": 1.83}}, {"eV_higher": 0.69, "net_spin_moment_mu_B": 0, "new_bonds_angstrom": {"Si69–N290": 1.96, "Si82–N290": 1.93, "Si85–N290": 1.96, "N290–H291": 1.14}}, {"eV_higher": 0.82, "net_spin_moment_mu_B": 0, "new_bonds_angstrom": {"Si82–N290": 1.77, "Si85–N290": 1.78, "N290–H291": 1.03}}, {"eV_higher": 1.02, "net_spin_moment_mu_B": 0, "new_bonds_angstrom": {"Si66–N290": 1.98, "Si69–N290": 1.94, "Si82–N290": 1.97, "N290–H291": 1.09}}, {"eV_higher": 1.27, "net_spin_moment_mu_B": 0, "new_bonds_angstrom": {"Si66–N290": 1.99, "Si69–N290": 2.0, "Si82–Si85": 2.55, "Si85–N290": 1.97, "N290–H291": 1.03}, "broken_bonds_angstrom": {"Ge80–Si85": 3.25}}, {"eV_higher": 1.59, "net_spin_moment_mu_B": 0, "new_bonds_angstrom": {"Si69–N290": 1.86, "Ge80–H291": 1.79, "Si82–N290": 1.8, "Si85–N290": 1.77, "Si85–H291": 1.61}, "broken_bonds_angstrom": {"Ge80–Si85": 3.36}}]}}, "charges_tried_and_not_held_with_the_passivant": {"r²SCAN": {"+2": "a hole lay in the stack's own filled states, wholly or in part"}}, "run_times": ["r²SCAN relaxation in our DFT code, 41 runs (289 to 290 atoms): 197 to 1,771 s each on 16 vCPUs (AMD EPYC, AMD EPYC 9755, Intel Xeon, Intel Xeon 6975P-C).", "search of the defect's forms with the learned potential PET-MAD, 7 runs (289 to 290 atoms): 376 to 800 s each on 16 vCPUs (AMD EPYC, Intel Xeon).", "r²SCAN single point with a search for lower states in our DFT code, 7 runs (289 to 290 atoms): 242 to 468 s each on 32 vCPUs (AMD EPYC, AMD EPYC 9755).", "r²SCAN rough single points on the proposed forms in our DFT code, 20 runs (289 to 290 atoms): 103 to 431 s each on 16 vCPUs (AMD EPYC, AMD EPYC 9755, AMD EPYC 9R45, Intel Xeon, Intel Xeon 6975P-C).", "r²SCAN relaxation in our DFT code, 16 runs (289 to 290 atoms): 275 to 1,635 s each on 32 vCPUs (AMD EPYC, AMD EPYC 9755, Intel Xeon).", "r²SCAN relaxation in our DFT code, 44 runs (289 to 290 atoms): 16 to 76 s each on one H100.", "relaxations with a learned potential, and not DFT, 21 runs (289 to 290 atoms): 5 to 20 s each on one shared H100.", "r²SCAN single point with a search for lower states in our DFT code, 6 runs (289 to 290 atoms): 21 to 107 s each on one H100.", "HSE06 relaxation in our DFT code (289 atoms): 642 s on 32 vCPUs (AMD EPYC).", "HSE06 single point with a search for lower states in our DFT code, 3 runs (289 to 290 atoms): 76 to 87 s each on one H200.", "HSE06 relaxation in our DFT code, 10 runs (289 to 290 atoms): 31 to 76 s each on one H100.", "HSE06 single point with a search for lower states in our DFT code, 5 runs (289 to 290 atoms): 82 to 86 s each on one H100.", "HISS single point with a search for lower states in our DFT code, 5 runs (289 to 290 atoms): 98 to 130 s each on one H100.", "TASK single point with a search for lower states in our DFT code, 3 runs (289 atoms): 21 to 42 s each on one H100.", "TASK single point with a search for lower states in our DFT code (289 atoms): 222 s on 32 vCPUs (AMD EPYC).", "r²SCAN displacements of hydrogen in our DFT code (290 atoms): 2,092 s on 16 vCPUs (Intel Xeon).", "HSE06 relaxation in our DFT code, 3 runs (290 atoms): 25 to 29 s each on one H200."]}